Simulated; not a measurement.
{"fragment": "cyclo[C(CHC)CHCHCHCH]", "formula": "C7H5", "face": "Rh(111)", "about": "Part of a network of reactions for the thermal atomic layer deposition of Rh on itself. The slab was cut from the crystal at rev-vdW-DF2's lattice (a = 3.811 Å), and is 6.6 Å thick, with its lowest 50% of atoms held. In rev-vdW-DF2's tests of this slab with Cl, CO and an adatom, a finer k-mesh than the energies' moved an energy of adsorption by up to 0.01 eV (0.6%), a wider cell (where the site was the same) by 0.04 eV (2.1%), and more held layers by 0.06 eV (3.0%), where the percentages are of those energies' mean size. The clean slab has no moment in rev-vdW-DF2, but r²SCAN+rVV10 has a magnetic state that is 3 meV an atom lower, which isn't used.", "method": "Plane-wave PAW DFT. rev-vdW-DF2 made the structures and vibrations, from starts that learned potentials proposed, and r²SCAN+rVV10, optB88-vdW and RPBE are single points on those structures. optB88-vdW is close kin to rev-vdW-DF2, so their agreement shows little, and RPBE has no dispersion, so it binds large fragments too weakly. A star marks what is adsorbed. Each fragment is alone in its cell on a clean face, where a film that grows is crowded and rough. Energies are electronic, with no zero-point energy unless they say so. The slab is Rh64, with its lowest 32 atoms held, in a cell of 1.01 nm² by 22.5 Å, with a dipole correction. Its k-mesh is 2×2 shifted for structures and 3×3 shifted for energies, which are extrapolated from a Gaussian smearing of 0.2 eV. Each energy had a search for lower electronic states. rev-vdW-DF2's also tested for a magnet, and the other methods have spin only where it found one. Free molecules and solids were relaxed in rev-vdW-DF2 too, in cells and meshes of their own, and each method has one cutoff for them and the slab. Atoms count as bonded within 1.22 times the sum of their covalent radii plus 0.1 Å, and hollows of different stacking aren't told apart. Wavenumbers are with the slab held still, so by the reduced mass the stretch of a bond to one of its atoms is too low, by up to about half where that atom is much the lighter.", "search": "The learned potential PET-MAD relaxed 112 starts, which were made by docking it at random sites. It then tried 96 changes to the lowest. Another learned potential relaxed 144 more starts. DFT relaxed 3 of the proposed structures.", "known_errors": ["Against 9 binding energies of H, O and small molecules on Ru, Rh and Ir, derived from measurements, the mean absolute error was 0.33 eV (29% of the mean size) in rev-vdW-DF2, 0.49 (43%) in r²SCAN+rVV10, 0.33 (29%) in optB88-vdW and 0.29 (25%) in RPBE. In rev-vdW-DF2, all of them were too strong. RPBE's error is mostly that of NH₃ and two alkanes, which it binds too weakly or not at all. In rev-vdW-DF2, 7 differences between them of over 0.2 eV (0.61 on average) were 25% off, and 100% had the right sign. So rev-vdW-DF2 missed our pass mark (0.2 eV and 25%, with differences under 50% off and 85% right in sign). Trends between faces are barely tested. No measured case had a halogen, a precursor or a large ligand, or was on Mo or a compound.", "A random 75 early fragments were searched again, about three times as hard and from another seed. In rev-vdW-DF2 that found a state over 0.1 eV lower (3% of a mean formation energy) in 6 of them, by at most 0.8 eV. The larger ones among them had had about 50 to 65 starts on PET-MAD, where later ones have 112."], "first_starts_that_became_something_else_on_PET-MAD": {"cyclo[C(CHC)CCHCHCH]* + H*": 3, "cyclo[C(CCH)CHCCHCH]* + H*": 2, "cyclo[C(CHC)CHCCHCH]* + H*": 1}, "formation_energy_eV": {"reaction": "7 CH4(g) → cyclo[C(CHC)CHCHCHCH]* + 11.5 H2(g)", "rev-vdW-DF2": 6.05, "r²SCAN+rVV10": 6.73, "optB88-vdW": 6.22, "RPBE": 8.7, "range": "2.65 eV, 38% of their mean size (0.68 eV without RPBE)", "signs": "agree"}, "in_rev-vdW-DF2": {"bonded": "C to 3 Rh; C to 1 Rh (×6)", "bonds_to_the_slab_Å": {"C1–Rh(s)": [1.96, 2.03, 2.06], "C2–Rh(s)": [2.14], "C4–Rh(s)": [2.44], "C5–Rh(s)": [2.12], "C7–Rh(s)": [2.28], "C9–Rh(s)": [2.26], "C11–Rh(s)": [2.11]}, "own_bonds_Å": {"C1–C2": 1.44, "C2–C4": 1.48, "C4–C5": 1.48, "C5–C7": 1.47, "C7–C9": 1.43, "C4–C11": 1.45, "C9–C11": 1.48}, "bader_charge_e": -0.46, "bader_charges_e": {"C1": -0.34, "C2": -0.06, "C4": -0.05, "C5": -0.09, "C7": -0.08, "C9": -0.09, "C11": -0.08}, "work_function_eV": {"clean": 5.43, "with_it": 4.5}, "d_band_centre_of_the_bonded_atoms_when_clean_eV": -1.77, "largest_move_of_a_slab_atom_Å": 0.24, "wavenumbers_cm-1": "88 139 190 294 348 365 408 479 491 538 577 608 675 751 754 767 792 813 865 875 948 961 1029 1096 1126 1174 1241 1276 1309 1318 1363 3020 3050 3074 3092 3107", "poses_and_their_eV_above_it_on_the_structures_mesh": [["C to 3 Rh; C to 1 Rh (×6)", 0.0], ["C to 3 Rh; C to 1 Rh (×6)", 0.08]], "structure_Å": "C1 0.00 0.00 1.33; C2 0.16 -1.21 2.09; H3 -0.65 -1.57 2.73; C4 1.40 -2.01 2.09; C5 1.40 -3.49 2.13; H6 0.59 -4.03 2.62; C7 2.80 -3.93 2.25; H8 3.08 -4.89 2.68; C9 3.64 -2.77 2.23; H10 4.64 -2.73 2.67; C11 2.78 -1.57 2.12; H12 3.09 -0.60 2.51; Rh(s) -0.20 -1.56 0.01; Rh(s) -1.48 0.82 0.22; Rh(s) 1.22 0.89 0.08; Rh(s) 2.57 -1.46 0.02; Rh(s) 1.16 -3.86 0.05; Rh(s) 3.86 -3.81 0.24"}, "run_times": ["a search for a fragment's poses with the learned potential PET-MAD (76 atoms): 863 s on 16 vCPUs (Intel Xeon).", "relaxations with a learned potential, and not DFT (76 atoms): 19 s on one shared H100.", "rev-vdW-DF2 relaxation of a slab, 4 runs (64 to 76 atoms): 27 to 479 s each on 16 vCPUs (AMD EPYC, Intel Xeon).", "rev-vdW-DF2 single point on a slab, with a search for lower electronic states, 3 runs (64 to 76 atoms): 21 to 329 s each on 16 vCPUs (AMD EPYC).", "r²SCAN+rVV10 single point on a slab, with a search for lower electronic states, 2 runs (64 to 76 atoms): 103 to 401 s each on 16 vCPUs (AMD EPYC, Intel Xeon).", "optB88-vdW single point on a slab, with a search for lower electronic states, 2 runs (64 to 76 atoms): 43 to 46 s each on 16 vCPUs (AMD EPYC).", "RPBE single point on a slab, with a search for lower electronic states, 2 runs (64 to 76 atoms): 26 to 39 s each on 16 vCPUs (AMD EPYC).", "rev-vdW-DF2 force constants of an adsorbate by finite differences in the DFT code, 2 runs (76 atoms): 621 to 682 s each on 16 vCPUs (AMD EPYC, Intel Xeon)."]}